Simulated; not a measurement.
{"formula": "Ca2AuSb", "space_group": "Fm-3m", "property": "refractive index and optical absorption", "method": {"name": "r²SCAN+rVV10 by independent particles, moved to HSE06's gap, without excitons, local fields, phonons or spin–orbit coupling", "program": "dft", "known_error": "In our test on PbTe, whose gap spin–orbit coupling nearly closes, this method falsely made it a solar cell of 28% efficiency."}, "notes": ["The remaining notes are on the crystal's structure and ground state.", "The ground state's two gaps alone don't show whether spin–orbit coupling has inverted the bands.", "Without spin–orbit coupling, a narrow gap in r²SCAN+rVV10 of a compound of Sb, Te, Hg or Tl can be too wide as well as too narrow.", "With spin–orbit coupling a gap in r²SCAN+rVV10 is usually too narrow, unless the bands are inverted, so it needn't be nearer the real one than the gap without."], "caution": "Some of these results are doubtful; see the notes after them.", "values": {"refractive_index_at_long_wavelengths": 6.11, "electronic_permittivity": 37.3, "refractive_index_at_589_nm": 3.11, "abbe_number": null, "onset_of_direct_absorption_at_1_per_μm_eV": 0.36, "onset_above_band_gap_eV": 0.0, "onset_of_direct_absorption_at_10_per_μm_eV": 0.65, "direct_absorption_at_589_nm_per_μm": 70, "efficiency_of_an_ideal_solar_cell_0.5_μm_thick_by_direct_absorption_percent": 7.7}, "structure": {"cell": {"a": 7.446}, "sites": [["Ca", "8c", 0.25, 0.25, 0.25], ["Au", "4a", 0, 0, 0], ["Sb", "4b", 0.5, 0.5, 0.5]], "relaxed_in": "r²SCAN+rVV10", "starting_structure": "a calculated one from the Open Quantum Materials Database"}, "ground_state": {"method": "r²SCAN+rVV10", "program": "dft", "energy_above_hull_meV_per_atom": 43, "magnetic_order": "none"}, "notes_on_the_results": {"notes": ["Spin–orbit coupling takes much of HSE06's gap, so this spectrum, which lacks it, may be far from the real one.", "Every transition is moved down by 0.12 eV, which makes the least direct gap 0.36 eV, as in HSE06. That is also its band gap.", "The transition across r²SCAN+rVV10's least direct gap, at L, is allowed: its Kane energy 2|p|²/m is 7.77 eV, as a mean over polarisations. That is summed over the 3 transitions within about 0.03 eV of the lowest.", "Up to 7 eV, the mean ε₂, smoothed, has peaks of 53 at 1.0 eV, 21 at 2.0 eV and 8.4 at 5.9 eV.", "Light of 589 nm lies above the direct gap, so the index there is the real part of a complex one, which we haven't tested and which can change fast with the wavelength. The index doesn't rise from 656 nm to 486, where it is 3.99 and 2.29, so it has no Abbe number.", "Sunlight (AM1.5G) offers 67.5 mA/cm² above the band gap of 0.36 eV, of which a film 500 nm thick on a mirror, with no reflection at its front, absorbs 67.3. With only the radiative loss of a perfect absorber with that gap, a film's efficiency would be 7.7%.", "Spin–orbit coupling, which is left out, narrows the least direct gap by 0.28 eV, and may move the onsets by as much. A solar cell's efficiency could be far from this one.", "Spin–orbit coupling may invert these bands, which would make this spectrum's edge false.", "The onsets share the error of HSE06's gap. In our tests on 27 semiconductors to which it gave under 1 eV, HSE06 missed the measured gap by 0.2 eV on average.", "The remaining notes are on the crystal's structure and ground state.", "Another structure of this formula, one from our own calculations in space group P2_1/m, lies 42 meV per atom below the crystal."]}, "run_times": {"this_property": ["HSE06 single point with band energies (4 atoms, 5×5×5 k-mesh, bands at 2 k-points): 15 s on 16 vCPUs (AMD EPYC).", "r²SCAN+rVV10 single point with independent-particle optics, 2 runs (4 atoms, 7×7×7 k-mesh): 8 s (1 k-point for the optics, 16 empty bands) and 30 s (30 empty bands) on 4 vCPUs (AMD EPYC).", "Together these used 6.5 vCPU-minutes."]}}